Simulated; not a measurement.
{"formula": "RbLiNpCl6", "space_group": "P-31c", "property": "relaxed structure and formation energy", "method": {"name": "r²SCAN+U (U = 1 eV on Np)", "program": "dft", "known_error": "On 18 oxides and halides of Np and Pu in our tests, each left out of the fit of its elements' energies, it missed measured formation enthalpies by 0.04 eV per atom on average, but, partly against estimated enthalpies, it put some halides 0.05 to 0.27 too low."}, "notes": ["A learned potential took the relaxation's first steps, and DFT finished it. No distortion of lower symmetry was looked for, except any that an order of spins or orbitals brings, so the crystal may be unstable against one.", "The values with spin–orbit coupling rest on a further run, with no atom moved and the spins started along c. All the others leave it out.", "The hull is built from a list of measured and predicted phases of these elements, in the same method. Most of those were relaxed by a learned potential and then loosely by DFT, which in a few left the potential's cell as it was.", "The energies of the metals with a U, and of O₂, F₂ and Cl₂, each have a shift that is fitted to measured formation enthalpies.", "In our tests on halides, partly against estimated enthalpies, the method favoured trivalent Np too much, by up to 0.25 eV per atom, which bears on the energy above the hull.", "The formation energy is relative to bcc Rb, bcc Li, Np's fitted energy and Cl₂'s fitted energy.", "Our list of phases has no other structure of this formula, so none was compared.", "The moments on neptunium are the spins alone, without the orbital moment, which opposes the spin and is usually as large or larger. The real moments on neptunium, and their order, may be quite different, or they may vanish.", "Neptunium has no stable isotope, so this crystal is radioactive.", "The formation energy isn't corrected for spin–orbit coupling.", "In our tests on NpO₂ and PuO₂, the gap in r²SCAN+U was 0.9 to 1.4 eV too narrow (against the measured gaps in McCleskey et al., J. Appl. Phys. 113, 013515, 2013).", "With spin–orbit coupling a gap in r²SCAN+U is usually too narrow, so it needn't be nearer the real one than the gap without.", "r²SCAN+U can choose the wrong magnetic order, or give one to a crystal that really has none."], "caution": "Some of these results are doubtful; see the notes after them.", "values": {"formation_energy_eV_per_atom": -2.158, "energy_above_hull_meV_per_atom": 0, "band_gap_eV": 2.49, "gap_is_direct": false, "least_direct_gap_eV": 2.51, "density_g_per_cm3": 3.12, "volume_Å3_per_atom": 32.1, "magnetic_order": "ferromagnetic", "kind_of_order_is_decided_in_this_method": false, "net_moment_μB_per_formula_unit": 3.0, "band_gap_with_spin_orbit_eV": 2.26, "dimensions_of_bonding": 3, "is_polar": false, "nearest_neighbours_Å": {"Li–Cl": 2.6, "Np–Cl": 2.62, "Rb–Cl": 3.3}, "neighbours": {"Rb": "6 Cl at 3.30 Å [RbCl₆ octahedron, angles 81 to 99°]", "Li": "6 Cl at 2.60 Å [LiCl₆ octahedron, angles 84 to 96°]", "Np": "6 Cl at 2.62 Å [NpCl₆ octahedron, angles 83 to 96°]", "Cl": "1 Li at 2.60 Å, 1 Np at 2.62 Å and 1 Rb at 3.30 Å"}, "shortest_distances_of_other_pairs_Å": {"Li–Np": 3.9}, "lowest_mixture_of_other_formulas": [{"formula": "Li2NpCl6", "space_group": "P-31m", "share_of_atoms": 0.5, "formation_energy_eV_per_atom": -2.072, "structure_is_by_analogy": true}, {"formula": "Rb2NpCl6", "space_group": "P2_1/c", "share_of_atoms": 0.5, "formation_energy_eV_per_atom": -2.239, "structure_is_from": "Alexandria"}], "energy_above_that_mixture_meV_per_atom": -3}, "structure": {"cell": {"a": 6.747, "c": 14.658}, "sites": [["Rb", "2b", 0, 0, 0], ["Li", "2c", "1/3", "2/3", 0.25], ["Np", "2d", "2/3", "1/3", 0.25], ["Cl", "12i", -0.0022, 0.3658, 0.6485]], "relaxed_in": "r²SCAN+U (U = 1 eV on Np)", "before_relaxation": {"source": "a calculated one from the Alexandria database", "space_group": "P-31c", "cell": {"a": 6.834, "c": 14.715}, "sites": [["Rb", "2b", 0, 0, 0], ["Li", "2c", "1/3", "2/3", 0.25], ["Np", "2d", "2/3", "1/3", 0.25], ["Cl", "12i", 0.0009, 0.3713, 0.6487]]}}, "notes_on_the_results": {"notes": ["The lowest orders that were compared lie within 1 meV per magnetic atom of each other, so in this method the crystal would order only below about 10 K, if at all, unless other pairs of spins couple more strongly.", "Through its 6 Cl, Li shares edges with 3 Np. Through its 6 Cl, Np shares edges with 3 Li. That count leaves out Rb.", "The magnetic order is undecided, since the lowest states are too close to rank with confidence.", "Occupations of the f shells' natural orbitals, out of 1 for each spin, with U = 1 eV on Np: Np, majority 1.00 × 3, 0.15, 0.14 × 2, 0.00 and minority 0.10, 0.09 × 2, 0.03 × 3, 0.00. These 5f orbitals are found without spin–orbit coupling, which would mix them, so the real states are combinations of them.", "The electrons with a U may settle in several states, and this is the lowest that a search found in this cell.", "The band gap is indirect, from Γ to M. Both edges of the gap belong to the majority spin. The least direct gap within one spin lies at Γ."]}, "run_times": {"relaxation_and_ground_state": ["The learned potential PET-OMat, first guess at the structure, which DFT may not use (18 atoms): 14 s on 4 vCPUs (AMD EPYC).", "r²SCAN+U single point, 7 runs (18 atoms): from 21 s (12 k-points, spin-polarised, light settings) to 70 s (32 k-points, spin-polarised) on 4 vCPUs (Intel Xeon), summing to 6.0 min.", "r²SCAN+U single point, 6 runs (spin-polarised): from 34 s to 85 s (both of those: 36 atoms, 16 k-points, light settings) on 16 vCPUs (Intel Xeon), summing to 5.2 min.", "r²SCAN+U search for the lowest filling of the orbitals, 2 runs (18 atoms, 9 k-points, spin-polarised, light settings): 20 to 24 s each on 4 vCPUs (Intel Xeon).", "r²SCAN+U relaxation (18 atoms, 32 k-points, spin-polarised, 5 steps): 70 s on 16 vCPUs (Intel Xeon).", "r²SCAN+U single point with band energies, 2 runs (18 atoms, 75 k-points, spin-polarised): 43 s (bands at 9 k-points) and 52 s (bands at 30 k-points) on 16 vCPUs (Intel Xeon).", "r²SCAN+U single point with band energies (18 atoms, 12 k-points, bands at 8 k-points, spin-polarised): 52 s on 4 vCPUs (Intel Xeon).", "r²SCAN+U+SOC single point with band energies, 2 runs (18 atoms, 12 k-points): 1.7 min (bands at 8 k-points) and 14 min (with a search for the band edges over many further k-points) on 16 vCPUs (Intel Xeon).", "Together these used 6.8 vCPU-hours."]}}